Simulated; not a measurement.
{"formula": "Cu9(PO4)8", "space_group": "P-1", "property": "Bader charges", "method": {"name": "r²SCAN, with Bader's analysis of the density", "program": "our DFT code", "known_error": "In our tests on over 100 crystals, our DFT code's and VASP's mean charges of an element differed by 0.01 e in the median, and by about 0.3 e at most, in perchlorates, where our DFT code's match a calculation with all the electrons."}, "notes": ["Sites are numbered by element in the order of the structure's list, and are given only where an element's atoms differ by 0.05 e or more.", "A Bader charge is not an oxidation state: in a salt it's usually smaller, and in an alloy it also counts how the atoms share the space.", "Our own script averages the atoms' charges, and gives any maximum of the density on a bond between two like atoms of a non-metal or metalloid to those atoms.", "Electrons between the atoms, as in an electride, count as an atom's unless the density has a maximum there.", "The remaining notes are on the crystal's structure and ground state.", "Without a U, r²SCAN can turn an insulating oxide or halide with moments into a metal.", "r²SCAN can give a metal moments that are too large, or that the real one lacks, and can choose the wrong order."], "caution": "The crystal's structure or ground state is in some doubt; see the notes after the results.", "values": {"mean_charges_e": {"Cu": 1.37, "P": 3.86, "O": -1.35}, "charges_of_unlike_sites_e": {"Cu1": 1.32, "Cu2": 1.39, "Cu3": 1.32, "Cu4": 1.37, "Cu5": 1.39, "Cu6": 1.38, "O1": -1.31, "O2": -1.37, "O3": -1.28, "O4": -1.43, "O5": -1.39, "O6": -1.32, "O7": -1.43, "O8": -1.37, "O9": -1.35, "O10": -1.3, "O11": -1.32, "O12": -1.29, "O13": -1.33, "O14": -1.43, "O15": -1.34, "O16": -1.34}, "mean_basin_volumes_Å3": {"Cu": 9.8, "P": 2.8, "O": 14.6}}, "structure": {"cell": {"a": 8.651, "b": 8.768, "c": 9, "alpha": 111.75, "beta": 99.01, "gamma": 106.17}, "sites": [["Cu", "1a", 0, 0, 0], ["Cu", "1e", 0.5, 0.5, 0], ["Cu", "1f", 0.5, 0, 0.5], ["Cu", "2i", 0.1506, 0.8154, 0.5567], ["Cu", "2i", 0.2159, 0.3858, 0.4391], ["Cu", "2i", 0.2861, 0.7754, 0.0683], ["P", "2i", 0.0946, 0.566, 0.7135], ["P", "2i", 0.1489, 0.9285, 0.2704], ["P", "2i", 0.3403, 0.1225, 0.8975], ["P", "2i", 0.4679, 0.6166, 0.3508], ["O", "2i", 0.0563, 0.3782, 0.5643], ["O", "2i", 0.0741, 0.4134, 0.2796], ["O", "2i", 0.0814, 0.7495, 0.1109], ["O", "2i", 0.095, 0.0663, 0.2352], ["O", "2i", 0.102, 0.9223, 0.4226], ["O", "2i", 0.1872, 0.5674, 0.8727], ["O", "2i", 0.2161, 0.0138, 0.9566], ["O", "2i", 0.2147, 0.7004, 0.674], ["O", "2i", 0.3169, 0.028, 0.7063], ["O", "2i", 0.3152, 0.3004, 0.9366], ["O", "2i", 0.3405, 0.3366, 0.5881], ["O", "2i", 0.3429, 0.9622, 0.2865], ["O", "2i", 0.3814, 0.4333, 0.3423], ["O", "2i", 0.4063, 0.7572, 0.4541], ["O", "2i", 0.4295, 0.6137, 0.1752], ["O", "2i", 0.4782, 0.8388, 0.0083]], "relaxed_in": "r²SCAN", "starting_structure": "a calculated one from the Materials Project"}, "ground_state": {"method": "r²SCAN", "program": "our DFT code", "energy_above_hull_meV_per_atom": 87, "magnetic_order": "ferromagnetic", "kind_of_order_is_decided_in_this_method": false}, "notes_on_the_results": {"notes": ["The remaining notes are on the crystal's structure and ground state.", "The magnetic order is undecided, since the lowest states are too close to rank with confidence."]}, "run_times": {"this_property": ["Our DFT code, r²SCAN single point with Bader charges (49 atoms, 180 k-points, spin-polarised): 9.5 min on 16 vCPUs (AMD EPYC)."]}}